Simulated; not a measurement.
{"formula": "Li2HgGeSe4", "space_group": "I-42m", "property": "phonon spectrum", "method": {"name": "harmonic phonons by finite displacements in r²SCAN+rVV10", "program": "The DFT code for the forces and phonopy 4.13 for the interpolation, with our own scripts for the force constants and sums", "known_error": "In our tests of r²SCAN on insulators without moments, the highest optical frequency at Γ, without any longitudinal shift, was typically 1.3% from the measured one (91 crystals) and the entropy at 298 K 1.2% (62), with nine in ten within about 6 and 4%, but one soft polar mode was 30% too low."}, "notes": ["The force constants are from frozen waves at 4 distinct wavevectors, on a superlattice that is at least 11 Å across.", "The LO–TO splitting is from Born charges and ε∞ found by perturbation theory with r²SCAN.", "The optical frequencies at Γ are without the shift of the longitudinal modes.", "The sums over the modes are given whether or not the crystal survives to each temperature, and leave out anharmonicity and thermal expansion.", "An instability between the calculated wavevectors could be missed, as could a weak one to a uniform strain.", "The Debye temperature is that of a Debye spectrum with the same mean frequency, and can lie far from the usual one, which rests on the sound waves.", "The dispersion's lines are in the reciprocal axes of the conventional cell, and run from Γ up to the wave that doubles the primitive cell. A point with * is interpolated, which is least sure for the lowest branches, and can make a real mode imaginary. At ζ = 0 the longitudinal modes have their shift for that direction.", "Wavevectors q are in the reciprocal axes of the conventional cell.", "The values leave out spin–orbit coupling.", "The remaining notes are on the crystal's structure and ground state.", "The gap in r²SCAN+rVV10 is typically 20 to 30% too narrow, by our tests.", "With spin–orbit coupling a gap in r²SCAN+rVV10 is usually too narrow, so it needn't be nearer the real one than the gap without."], "values": {"has_imaginary_modes": false, "highest_frequency_cm-1": 388, "optical_frequencies_at_gamma_cm-1": [38, 38, 43, 103, 109, 109, 124, 139, 139, 163, 165, 205, 262, 262, 287, 336, 351, 372, 372, 373, 373], "highest_longitudinal_frequency_at_gamma_cm-1": 388, "frequencies_at_zone_boundary_cm-1": {"q = (1/2, 0, 1/2)": [25, 38, 49, 57, 62, 66, 97, 102, 111, 119, 127, 139, 162, 172, 199, 269, 275, 282, 341, 341, 371, 371, 382, 384], "q = (0, 0, 1)": [26, 26, 33, 52, 52, 73, 73, 95, 95, 139, 139, 146, 154, 165, 201, 265, 265, 298, 334, 369, 369, 380, 384, 384], "q = (1/2, 1/2, 0)": [30, 32, 33, 45, 62, 64, 70, 95, 117, 131, 145, 149, 158, 165, 202, 266, 269, 295, 341, 343, 370, 372, 376, 387]}, "dispersion_cm-1": {"(ζ, 0, 0)": {"ζ = 0": [0, 0, 0, 38, 43, 45, 103, 109, 109, 124, 139, 149, 163, 165, 205, 262, 276, 287, 336, 351, 372, 372, 373, 388], "ζ = 1/4*": [19, 28, 40, 46, 49, 58, 94, 100, 112, 122, 135, 145, 165, 169, 202, 264, 278, 284, 336, 346, 372, 373, 375, 386], "ζ = 1/2*": [24, 39, 49, 55, 62, 73, 86, 106, 109, 119, 129, 139, 162, 172, 199, 269, 277, 280, 339, 343, 373, 374, 378, 383], "ζ = 3/4*": [28, 37, 38, 52, 63, 67, 76, 100, 112, 130, 136, 140, 155, 169, 199, 267, 270, 290, 335, 364, 372, 374, 380, 383], "ζ = 1": [26, 26, 33, 52, 52, 73, 73, 95, 95, 139, 139, 146, 154, 165, 201, 265, 265, 298, 334, 369, 369, 380, 384, 384]}, "(ζ, ζ, 0)": {"ζ = 0": [0, 0, 0, 38, 43, 45, 103, 109, 109, 124, 139, 149, 163, 165, 205, 262, 276, 287, 336, 351, 372, 372, 373, 388], "ζ = 1/8*": [17, 18, 32, 40, 46, 53, 96, 106, 109, 125, 140, 142, 163, 170, 204, 263, 277, 286, 335, 348, 372, 373, 374, 386], "ζ = 1/4*": [28, 29, 44, 45, 55, 74, 86, 89, 109, 129, 131, 148, 160, 173, 202, 266, 275, 286, 336, 344, 371, 373, 378, 384], "ζ = 3/8*": [32, 32, 39, 48, 61, 66, 76, 90, 113, 131, 135, 155, 155, 169, 202, 268, 269, 292, 339, 343, 370, 373, 378, 385], "ζ = 1/2": [30, 32, 33, 45, 62, 64, 70, 95, 117, 131, 145, 149, 158, 165, 202, 266, 269, 295, 341, 343, 370, 372, 376, 387]}, "(0, 0, ζ)": {"ζ = 0": [0, 0, 0, 38, 38, 44, 103, 109, 109, 124, 139, 139, 163, 171, 205, 262, 262, 297, 336, 372, 372, 373, 373, 381], "ζ = 1/4*": [10, 10, 21, 40, 40, 46, 96, 107, 107, 129, 139, 139, 162, 170, 205, 262, 262, 297, 335, 372, 372, 374, 374, 381], "ζ = 1/2*": [19, 19, 31, 44, 44, 56, 85, 102, 102, 138, 139, 139, 160, 167, 203, 263, 263, 298, 335, 371, 371, 378, 378, 381], "ζ = 3/4*": [24, 24, 33, 50, 50, 68, 76, 97, 97, 139, 139, 144, 156, 165, 202, 265, 265, 298, 335, 370, 370, 380, 382, 382], "ζ = 1": [26, 26, 33, 52, 52, 73, 73, 95, 95, 139, 139, 146, 154, 165, 201, 265, 265, 298, 334, 369, 369, 380, 384, 384]}}, "density_of_states": {"bin_width_cm-1": 20, "percent_of_modes": [0, 9, 10, 7, 4, 6, 9, 7, 6, 1, 3, 0, 0, 8, 4, 0, 3, 4, 12, 5]}, "mean_frequency_cm-1": 188, "mean_frequency_by_element_cm-1": {"Li": 348, "Hg": 57, "Ge": 202, "Se": 138}, "debye_temperature_of_the_mean_frequency_K": 362, "widest_gap_cm-1": 57, "branch_groups": [{"branches": 14, "range_cm-1": [0, 173], "kinetic_energy_percent": {"Se": 68, "Hg": 21}}, {"branches": 1, "range_cm-1": [199, 205], "kinetic_energy_percent": {"Se": 97}}, {"branches": 3, "range_cm-1": [262, 298], "kinetic_energy_percent": {"Ge": 60, "Se": 39}}, {"branches": 6, "range_cm-1": [334, 388], "kinetic_energy_percent": {"Li": 93}}], "zero_point_energy_meV_per_atom": 35.1, "vibrational_free_energy_meV_per_atom": {"50 K": 34, "100 K": 28, "200 K": 6, "298 K": -26, "600 K": -166, "1000 K": -411}, "vibrational_entropy_J_per_K_mol_atoms": {"50 K": 6.6, "100 K": 14.6, "200 K": 27.0, "298 K": 35.7, "600 K": 52.3, "1000 K": 64.8}, "isochoric_heat_capacity_J_per_K_mol_atoms": {"50 K": 8.7, "100 K": 14.7, "200 K": 20.7, "298 K": 22.7, "600 K": 24.4, "1000 K": 24.7}, "isochoric_specific_heat_at_298_K_J_per_g_K": 0.302, "mean_on_site_force_constant_N_per_m": {"Li": 51, "Hg": 63, "Ge": 216, "Se": 117}, "rms_displacement_along_one_axis_at_298_K_Å": {"Li": 0.16, "Hg": 0.168, "Ge": 0.111, "Se": 0.129}, "rms_displacement_along_one_axis_at_0_K_Å": {"Li": 0.092, "Hg": 0.046, "Ge": 0.043, "Se": 0.048}, "rms_displacement_by_axis_at_298_K_Å": {"Li": {"c": 0.158, "perpendicular to c": 0.161}, "Hg": {"c": 0.197, "perpendicular to c": 0.151}, "Ge": {"c": 0.117, "perpendicular to c": 0.108}, "Se": {"c": 0.131, "perpendicular to c": 0.127}}}, "structure": {"cell": {"a": 5.803, "c": 11.484}, "sites": [["Li", "4d", 0, 0.5, 0.25], ["Hg", "2a", 0, 0, 0], ["Ge", "2b", 0, 0, 0.5], ["Se", "8i", 0.2258, 0.2258, 0.3725]], "relaxed_in": "r²SCAN+rVV10", "starting_structure": "a calculated one, made by putting other elements into a structure from the Materials Project or the Crystallography Open Database and relaxing it with the learned potential PET-OMat"}, "ground_state": {"method": "r²SCAN+rVV10", "program": "dft", "energy_above_hull_meV_per_atom": 0, "magnetic_order": "none"}, "notes_on_the_results": {"notes": ["The zone's boundary is listed only where a wave doubles the cell. The softest mode there has 76% of its kinetic energy on Hg and 23% on Se, and moves the atoms mostly along c. Hg moves furthest."]}, "run_times": {"this_property": ["r²SCAN+rVV10 single point, 11 runs (8 atoms, 128 k-points): 24 to 41 s each on 4 vCPUs (Intel Xeon), summing to 7.0 min.", "r²SCAN+rVV10 single point, 24 runs (16 atoms, 64 k-points): 8 to 40 s each on 16 vCPUs, summing to 9.6 min.", "r²SCAN DFPT permittivity and Born charges with their ground state (8 atoms, 147 k-points, 9×9×9 k-mesh for the density and further k-points of its own for the field's response): 1.7 min on 16 vCPUs (Intel Xeon).", "phonopy, phonon spectrum and thermal properties from given force constants (8 atoms): 2 s on 4 vCPUs (Intel Xeon).", "phonopy, phonon density of states from given force constants (8 atoms): 3 s on 4 vCPUs (Intel Xeon).", "phonopy, phonon dispersion from given force constants (8 atoms): 1 s on 4 vCPUs (Intel Xeon).", "Together these used 3.5 vCPU-hours."]}}